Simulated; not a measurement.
{"formula": "MgSO3", "space_group": "P2_1/c", "property": "effective masses", "method": {"name": "r²SCAN without spin–orbit coupling or phonons, as the bare bands' conductivity masses, averaged over each edge's carriers at 300 K", "program": "The DFT code and BoltzTraP2 26.3.1"}, "notes": ["A carrier's mass is the harmonic mean over directions.", "The distance to the next band is the least at one k-point, among the states within 0.1 eV of the edge.", "Coordinates of k are in the reciprocal axes of the conventional cell.", "The remaining notes are on the crystal's structure and ground state.", "The gap in r²SCAN is typically 20 to 30% too narrow, by our tests."], "caution": "Some of these results are doubtful; see the notes after them.", "values": {"electron_mass_mₑ": 4.3, "electron_masses_by_direction_mₑ": {"at 3° from a": 2.4, "along b": 5.3, "at 3° from the normal to the ab plane": 12}, "electron_density_of_states_mass_mₑ": 5.9, "effective_density_of_conduction_states_at_300_K_per_cm3": 3.6e+20, "conduction_bottom_at": "near k = (0, 0.22, 0)", "distance_to_the_next_conduction_band_eV": 0.0, "hole_mass_mₑ": 3.9, "hole_masses_by_direction_mₑ": {"at 2° from the normal to the ab plane": 1.8, "at 2° from a": 5.1, "along b": 30}, "hole_density_of_states_mass_mₑ": 5.1, "effective_density_of_valence_states_at_300_K_per_cm3": 2.9e+20, "valence_top_at": "near k = (0, 0.22, 0)", "distance_to_the_next_valence_band_eV": 0.0}, "structure": {"cell": {"a": 5.277, "b": 11.952, "c": 8.048, "beta": 100.59}, "sites": [["Mg", "4e", 0.1047, 0.2457, 0.1594], ["Mg", "4e", 0.3395, 0.5779, 0.1163], ["S", "4e", 0.0762, 0.5183, 0.7426], ["S", "4e", 0.4923, 0.6764, 0.5056], ["O", "4e", 0.0427, 0.5996, 0.2597], ["O", "4e", 0.1077, 0.0805, 0.6596], ["O", "4e", 0.277, 0.7338, -0.009], ["O", "4e", 0.255, 0.2396, 0.9248], ["O", "4e", 0.3273, 0.5131, 0.8732], ["O", "4e", 0.4605, 0.1608, 0.1763]], "relaxed_in": "r²SCAN", "starting_structure": "a calculated one from the Materials Project"}, "ground_state": {"method": "r²SCAN", "program": "dft", "energy_above_hull_meV_per_atom": 91, "magnetic_order": "none"}, "notes_on_the_results": {"notes": ["The remaining notes are on the crystal's structure and ground state.", "Another structure of this formula, one from the Materials Project in space group R-3, lies 15 meV per atom below the crystal."], "on_the_method": {"known_error": "We have no test on bands as narrow as its electrons' and holes', whose masses depend strongly on the functional, and whose real carriers often hop as small polarons."}}, "run_times": {"this_property": ["r²SCAN single point with band energies, 7 runs (40 atoms, 24 k-points): from 4 s (bands at 1 k-point) to 2.0 min (bands at 320 k-points) on 16 vCPUs, summing to 6.2 min.", "BoltzTraP2, band interpolation and Boltzmann transport (40 atoms, 10 bands, 434 irreducible k-points): 12 s on 4 vCPUs (AMD EPYC).", "Together these used 1.7 vCPU-hours."]}}